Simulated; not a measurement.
{"formula": "Sc3RhGa2AlSn2", "space_group": "Amm2", "property": "plasma frequency and Fermi velocity", "method": {"name": "r²SCAN", "program": "The DFT code and BoltzTraP2 26.3.1", "known_error": "In our tests on 28 metals, its plasma frequencies missed the measured ones by 13% in the median and were mostly too high, most of all in the magnets Fe and FeSn, at 1.7 and 2.6 times the measured."}, "notes": ["BoltzTraP2 interpolated the bands from 520 irreducible k-points. The sums over the Fermi surface are at 300 K, without spin–orbit coupling. The plasma frequency is Drude's, unscreened. All electrons are taken to have one mean free path λ, which isn't calculated. Correlations that make electrons heavier are left out."], "structure": {"cell": {"a": 4.15, "b": 12.146, "c": 6.924}, "sites": [["Sc", "2a", 0, 0, 0], ["Sc", "4d", 0, 0.1956, 0.4155], ["Rh", "2a", 0, 0, 0.6054], ["Ga", "4e", 0.5, 0.1145, 0.721], ["Al", "2b", 0.5, 0, 0.3858], ["Sn", "4e", 0.5, 0.1657, 0.1099]], "relaxed_in": "r²SCAN", "starting_structure": "a calculated one from the Open Quantum Materials Database"}, "values": {"plasma_frequency_eV": 2.92, "rms_fermi_velocity_1e5_m_per_s": 4.65, "resistivity_times_mean_free_path_1e-16_ohm_m2": 27.7, "lowest_plasma_frequency_eV": 2.91, "highest_plasma_frequency_eV": 2.93, "resistivity_times_mean_free_path_along_best_axis_1e-16_ohm_m2": 24.5, "resistivity_times_mean_free_path_along_worst_axis_1e-16_ohm_m2": 30.2}, "ground_state": {"method": "r²SCAN", "program": "dft", "energy_above_hull_meV_per_atom": 60, "magnetic_order": "none"}, "notes_on_the_results": {"notes": ["The plasma frequency is 2.93 eV along c, 2.92 along a and 2.91 along b, with a root mean square of 2.92. On their own k-mesh, these sums have 0.29 states per eV and atom at the Fermi level.", "The resistivity times λ is 24.5 × 10⁻¹⁶ Ω m² along a, 28.9 along c and 30.2 along b, with a harmonic mean of 27.7."]}, "run_times": {"this_property": ["r²SCAN single point with band energies (9 atoms, 240 k-points, bands at 80 k-points): 58 s on 4 vCPUs (Intel Xeon).", "r²SCAN single point with band energies, 4 runs (9 atoms, 240 k-points): from 16 s (bands at 207 k-points) to 33 s (bands at 320 k-points) on 16 vCPUs (Intel Xeon), summing to 99 s.", "BoltzTraP2, band interpolation and Boltzmann transport, 3 runs (9 atoms, 6 bands): from 2 s (80 irreducible k-points) to 3 s (520 irreducible k-points) on 4 vCPUs (AMD EPYC), summing to 7 s.", "Together these used 31 vCPU-minutes."]}}